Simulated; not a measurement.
{"formula": "La2Cu3AuAl4", "space_group": "P-4m2", "property": "orbital make-up of the electronic states", "method": {"name": "r²SCAN, with Löwdin's projections of the states", "program": "our DFT code", "known_error": "In our tests on 61 crystals, our DFT code and VASP agreed within 0.05 eV on a centre and 1 point on a share nine times in ten, but another choice of orbitals often changes a share by 10 to 60% of itself, and typically moves a centre by 0.1 eV, or by 0.3 for an early metal's d and 0.7 for a metal's p."}, "notes": ["Our DFT code projects the states on free atoms' orbitals, made orthogonal by Löwdin's method, and our own script averages over energy, so counts and shares are approximate.", "A shell's centre is the mean energy of the middle 80% of its filled states, over all its element's atoms, and its marks are the means around their 10% and 90% points. Its count includes its share of the bonds, so a formally empty shell has one too.", "Energies are from the Fermi level, and states are counted down to −12 eV, or −17 for La 5d and Al 3p. A shell may have gaps between its marks, so its centre is a mean and needn't be a level. Weight in a distant band can pull a mark far out, and the centre too.", "Densities of states are of both spins, and are converged to about 5%, except beside narrow peaks and in dips. Those at the Fermi level are averaged over about 0.1 eV, so beside a steep edge they take in its tail.", "The rest of the states lies in shells that aren't named, such as most elements' outer s, or in no orbital, as between the atoms. Most metals' empty p shells aren't projected on, so their neighbours' counts and shares take in part of that weight.", "The d shell of La is wide enough to take in part of the neighbours' states, so its weight in the filled states and at the Fermi level can be too high.", "The f shell of La is empty in the free atom, so its count is mixed in from other states, and its weight in the filled states and at the Fermi level depends much on the projection.", "These states are calculated without spin–orbit coupling, which would split Au 5d."], "values": {"filled_shells": {"La 5d": {"electrons_per_atom": 2.3, "centre_eV": -2.08, "lower_mark_eV": -6.0, "upper_mark_eV": -0.2}, "La 4f": {"electrons_per_atom": 0.1, "centre_eV": -1.7, "lower_mark_eV": -4.7, "upper_mark_eV": -0.2}, "Cu 3d": {"electrons_per_atom": 9.7, "centre_eV": -3.28, "lower_mark_eV": -3.9, "upper_mark_eV": -2.6}, "Au 5d": {"electrons_per_atom": 9.5, "centre_eV": -5.39, "lower_mark_eV": -6.4, "upper_mark_eV": -3.8}, "Al 3p": {"electrons_per_atom": 2.4, "centre_eV": -2.58, "lower_mark_eV": -7.1, "upper_mark_eV": -0.3}}, "states_at_the_fermi_level_per_eV_per_atom": 0.64, "mean_states_per_eV_per_atom_in_ranges_from_the_fermi_level": {"−1.5 to 0 eV": 0.58, "−0.3 to 0 eV": 0.65, "0 to 0.3 eV": 0.49, "0 to 1.5 eV": 0.36}, "shares_at_the_fermi_level_percent": {"La 5d": 41, "Al 3p": 37, "Cu 3d": 7, "La 4f": 3, "Au 5d": 2, "the rest": 11}, "states_at_the_fermi_level_per_eV_per_atom_of_its_element": {"La 5d": 1.32, "La 4f": 0.081, "Cu 3d": 0.14, "Au 5d": 0.13, "Al 3p": 0.58}}, "structure": {"cell": {"a": 4.317, "c": 10.308}, "sites": [["La", "2g", 0, 0.5, 0.2518], ["Cu", "1a", 0, 0, 0], ["Cu", "2g", 0, 0.5, 0.6262], ["Au", "1b", 0.5, 0.5, 0], ["Al", "1c", 0.5, 0.5, 0.5], ["Al", "1d", 0, 0, 0.5], ["Al", "2g", 0, 0.5, 0.8674]], "relaxed_in": "r²SCAN", "starting_structure": "a calculated one from the Alexandria database"}, "ground_state": {"method": "r²SCAN", "program": "our DFT code", "energy_above_hull_meV_per_atom": 48, "magnetic_order": "none"}, "notes_on_the_results": {"notes": ["Within 1.5 eV of the Fermi level the density of states, per eV and atom and averaged over about 0.1 eV, is highest (0.78) at −0.40 eV. It stays above half of that from −1.38 to +0.42 eV. Within 1.5 eV of the Fermi level it is lowest (0.27) at +1.25 eV."]}, "run_times": {"this_property": ["Our DFT code, r²SCAN single point with density of states (10 atoms, 256 k-points, 1,575-point k-mesh for the density of states): 25 s on 16 vCPUs (AMD EPYC)."]}}